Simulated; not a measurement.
{"formula": "Ca6Sn2NF", "space_group": "Fm-3m", "property": "large polarons", "method": {"name": "r²SCAN, by Fröhlich's model and Feynman's solution of it, from the band masses, the Born charges and the vibrations at Γ", "program": "dft", "known_error": "In our tests on six simple semiconductors and halides, the electrons' coupling lay within 20% of the value that follows from measurements in five (listed by Devreese, arXiv:cond-mat/0004497) and was half of it in CuCl (whose measured phonon we took from memory), and holes, edges of d or f bands and compounds of Pb, Bi or Po weren't tested."}, "notes": ["Spin–orbit coupling is left out. Where an edge is made of the levels of Sn, other than s levels, it can change that carrier's mass severalfold, and the other values change with the mass.", "Masses are in electron masses, at the polar phonons' energy from each band edge, and α is the Fröhlich coupling. The model leaves out short-range forces, which can trap a carrier whatever its α.", "The remaining notes are on the crystal's structure and ground state.", "With spin–orbit coupling a gap in r²SCAN is usually too narrow, so it needn't be nearer the real one than the gap without."], "caution": "Some of these results are doubtful; see the notes after them.", "values": {"electron_frohlich_coupling": 0.282, "electron_polaron_binding_meV": 7.4, "electron_polaron_mass_m_e": 0.11, "hole_frohlich_coupling": 0.323, "hole_polaron_binding_meV": 8.5, "hole_polaron_mass_m_e": 0.15, "mean_longitudinal_polar_phonon_meV": 26}, "structure": {"cell": {"a": 9.78}, "sites": [["Ca", "24e", 0.241, 0, 0], ["Sn", "8c", 0.25, 0.25, 0.25], ["N", "4a", 0, 0, 0], ["F", "4b", 0.5, 0.5, 0.5]], "relaxed_in": "r²SCAN", "starting_structure": "a calculated one from the Materials Project"}, "ground_state": {"method": "r²SCAN", "program": "dft", "energy_above_hull_meV_per_atom": 0, "magnetic_order": "none"}, "notes_on_the_results": {"notes": ["ε∞ is 14.42 and ε₀ is 28.5, and 1/ε∞ − 1/ε₀, as a mean over directions, is 0.0343. The longitudinal polar modes that screen most lie between 17 and 56 meV. One mean stands for them only roughly.", "Electrons, at Γ: the conductivity mass is 0.10, and α uses ⟨√m⟩² = 0.12, over 2 bands. Summed over the polar modes, α is 0.28, and with a mean phonon of 26 meV the length √(ħ/2mω) is 34.1 Å. The polaron is bound by 7.4 meV, and its mass is 0.11. With the band's anisotropy, the coupling is taken to add to the polaron's mass as α = 0.32 would in a round band. By direction and band, the masses run from about 0.046 to 0.64 or more, so one mass stands for them only roughly.", "Holes, at Γ: the conductivity mass is 0.14, and α uses ⟨√m⟩² = 0.16, over 3 bands. Summed over the polar modes, α is 0.32, and with a mean phonon of 26 meV the length √(ħ/2mω) is 29.9 Å. The polaron is bound by 8.5 meV, and its mass is 0.15. With the band's anisotropy, the coupling is taken to add to the polaron's mass as α = 0.36 would in a round band. By direction and band, the masses run from about 0.040 to 0.53 or more, so one mass stands for them only roughly.", "With so narrow a calculated gap, ε∞ and a light band's mass can be far off, and the polarons' values with them.", "The remaining notes are on the crystal's structure and ground state.", "In r²SCAN, a gap as narrow as this crystal's is often half the real one, or less."]}, "run_times": {"this_property": ["r²SCAN DFPT Γ-point phonons, permittivity and Born charges with their ground state (10 atoms, 6×6×6 k-mesh, 13×13×13 k-mesh for the density and further k-points of its own for the field's response): 12 min on 4 vCPUs (Intel Xeon Platinum 8259CL).", "r²SCAN single point with band energies (10 atoms, 5×5×5 k-mesh, bands at 49 k-points): 19 s on 4 vCPUs (Intel Xeon).", "Together these used 49 vCPU-minutes."]}}